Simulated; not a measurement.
{"formula": "Pd2Pt2Cu5", "space_group": "P-1", "property": "optical response and colour of a metal", "method": {"name": "r²SCAN", "program": "dft", "known_error": "In our tests on 21 metals, its reflectance near 633 nm missed the measured one by 4 percentage points in the median, but by 19 to 28 in copper, TiN and AuAl₂, and in an earlier test by 38 in VN."}, "notes": ["The spectrum is that of independent particles, without local fields or spin–orbit coupling. The free electrons' damping isn't calculated, but taken as 0.1 eV. The transitions between bands are smeared by 0.1 eV, and their lifetimes, which would smooth peaks and dips, are left out.", "A reflectance is a flat surface's at normal incidence, and the colour is that of its mirror reflection in daylight. They and ε are means over polarisations. The film is free-standing and has that mean ε, and the sunlight is AM1.5G. The sphere is far smaller than the wavelength, and a value for a range is a mean over photon energy.", "r²SCAN puts the filled d bands of Cu too high, so any transitions from them begin too low, in a true metal by some tenths of an eV.", "The lowest plasmon is taken as the first energy at which ε₁ rises through zero with an ε₂ under 2, or under 5 if that zero is sharp."], "structure": {"cell": {"a": 4.583, "b": 4.593, "c": 6.998, "alpha": 70.94, "beta": 88.77, "gamma": 60.22}, "sites": [["Pd", "2i", 0.3318, 0.3313, 0.9999], ["Pt", "2i", 0.22, 0.8995, 0.6633], ["Cu", "1a", 0, 0, 0], ["Cu", "2i", 0.1131, 0.4438, 0.3362], ["Cu", "2i", 0.4462, 0.7701, 0.3358]], "relaxed_in": "r²SCAN", "starting_structure": "a calculated one from the Alexandria database"}, "values": {"unscreened_plasma_energy_of_free_electrons_eV": 4.84, "least_unscreened_plasma_energy_over_polarisations_eV": 3.86, "polarisation_of_plasmon_and_onset": "in the direction in which the crystal conducts best", "lowest_plasmon_eV": null, "interband_onset_eV": null, "reflectance_percent": {"450 nm": 57, "550 nm": 62, "633 nm": 65, "650 nm": 65}, "permittivity_at_633_nm": {"ε1": -9.8, "ε2": 21}, "interband_ε2": {"0.5 eV": 75, "0.75 eV": 48, "1 eV": 43, "1.25 eV": 37, "1.5 eV": 31, "2 eV": 20, "3 eV": 11, "5 eV": 5.4}, "plasmonic_quality_−ε1/ε2_at_633_nm": 0.48, "colour_CIELAB": {"L*": 83, "a*": 0, "b*": 4, "C*": 4}, "sunlight_absorbed_by_an_opaque_piece_percent": 33, "daylight_through_a_10_nm_film_percent": 23, "width_of_hyperbolic_range_eV": 0.0, "absorption_of_a_small_sphere_in_water_um2_per_um3": {"400 to 700 nm": 17, "700 to 1350 nm": 4.0}, "mean_interband_ε2_from_800_to_2500_nm": 44}, "ground_state": {"method": "r²SCAN", "program": "dft", "energy_above_hull_meV_per_atom": 27, "magnetic_order": "none"}, "notes_on_the_results": {"notes": ["The free electrons' plasma energy is 4.84 eV (5.4 at 55° from a, 5.2 at 22° from b and 3.9 at 34° from c). The plasmon is given for light polarised in the direction in which the crystal conducts best. That polarisation's ε₁ first rises through zero at 7.46 eV, but with an ε₂ of 3.0 that is too damped to count as a plasmon. With such a loss a zero counts only if its width is under a fifth of its energy, and this one's width is 5.49 eV. That polarisation has no plasmon up to 24 eV.", "For light polarised in the direction in which the crystal conducts best, the ε₂ of the transitions between bands is already over 1 at 0.3 eV, the lowest energy that is looked at, so no onset is given.", "At 633 nm, depending on the polarisation, the reflectance runs from 63 to 66%, a contrast of 2 points by the unrounded values.", "The absorption of a small sphere of it in water has no strong, clear peak between 0.5 and 5 eV, but rises to 83 μm² per μm³ by 5 eV. The sphere's plasmon needs ε₁ near −3.5 and a small ε₂.", "From 7.36 eV to 7.71 eV, ε₁ is negative for one polarisation and positive for another, and that is the widest of several such stretches. But to count as hyperbolic it has to be larger in size than ε₂ in both, and no such range is 0.05 eV wide. Within that stretch it comes nearest at 7.50 eV, where ε is −0.16 + 3.4i at 32° from c and 0.14 + 3.0i at 26° from b."]}, "run_times": {"this_property": ["r²SCAN single point with independent-particle optics (9 atoms, 550 k-points, 144 bands, k·p interpolation between the k-points): 73 s on 16 vCPUs (AMD EPYC)."]}}